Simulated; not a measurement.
{"formula": "Rb2Cu2TiS4", "space_group": "P4_2/mcm", "property": "relaxed structure and ground state", "method": {"name": "HSEsol", "program": "dft", "in_general": "The crystal is relaxed with density functional theory in a plane-wave PAW code, using HSEsol, a hybrid of PBEsol with a quarter of exact exchange at short range, with spin. DFT starts from a learned potential's guess (PET-MAD or PET-OMat) where that lies near the starting structure, and from the starting structure too where the guess goes far. A few collinear magnetic orders are tried wherever a moment survives, and the relaxation keeps the starting symmetry unless such an order lowers it. All this is at 0 K, for perfectly ordered crystals, without zero-point energy, spin–orbit coupling, a Hubbard U or long-range dispersion forces. Here r²SCAN relaxes each crystal first and searches its magnetic orders. HSEsol then relaxes it again on a coarser k-mesh, and its energy is corrected to the usual mesh by the change that r²SCAN shows between the two. In HSE06, where we tested it, that leaves an error of about 2 meV per atom in an insulator, and up to 20 in a metal. Where both functionals give a crystal no moments and a gap of over 0.15 eV, and r²SCAN shows that the coarser mesh displaces its structure, that is corrected in the same way.", "caveats": ["HSEsol keeps HSE06's screening length, which HSE06's authors chose partly by its agreement with 13 solids' measured band gaps, and this crystal may have been among them."]}, "values": {"volume_Å3_per_atom": 22.52, "density_g_per_cm3": 3.89, "formation_energy_eV_per_atom": -1.221, "band_gap_eV": 2.54, "least_direct_gap_eV": 3.01, "magnetic_order": "none"}, "structure": {"cell": {"a": 5.56, "c": 13.109}, "sites": [["Rb", "4i", 0.2612, 0.2612, 0], ["Cu", "4e", 0, 0.5, 0.25], ["Ti", "2b", 0, 0, 0.25], ["S", "8o", 0.2361, 0.2361, 0.3468]], "relaxed_in": "HSEsol", "starting_structure": "a measured one from the Crystallography Open Database", "before_relaxation": {"space_group": "P4_2/mcm", "cell": {"a": 5.605, "c": 13.154}, "sites": [["Rb", "4i", 0.2631, 0.2631, 0], ["Cu", "4e", 0, 0.5, 0.25], ["Ti", "2b", 0, 0, 0.25], ["S", "8o", 0.2368, 0.2368, 0.348]]}}, "measured": ["Measured at 153 K: a = 5.605 Å and c = 13.154 Å (Huang and Ibers, Inorganic Chemistry, 2001; COD 4319681). The relaxed volume is 1.9% smaller. In the measured cell, the relaxed fractional coordinates put every atom within 0.02 Å of its measured place."], "notes_on_the_results": {"notes": ["Relaxed Rb₂Cu₂TiS₄: space group P4_2/mcm, 18 atoms in the primitive cell, 22.52 Å³ per atom, 3.89 g/cm³", "Neighbours: Rb has 8 S (4 at 3.42 and 4 at 3.44 Å) [RbS₈ cube]. Cu has 4 S at 2.34 Å and 2 Ti at 2.78 Å [CuS₄ tetrahedron, angles 102 to 114°]. Ti has 4 S at 2.25 Å and 4 Cu at 2.78 Å [TiS₄ tetrahedron]. S has 1 Ti at 2.25 Å, 2 Cu at 2.34 Å and 4 Rb (2 at 3.42 and 2 at 3.44 Å). The shortest Rb–Rb distance is 3.76 Å, Rb–Cu 3.82 Å, Rb–Ti 3.87 Å and Cu–Cu 3.93 Å.", "Formation energy: −1.221 eV per atom, from bcc Rb (space group Im-3m), fcc Cu (space group Fm-3m), ω-Ti (space group P6/mmm, ferrimagnetic in the lowest state that our search found in HSEsol, unlike the real metal; HSEsol puts this form 27 meV per atom lower than hcp Ti) and orthorhombic S₈ (space group Fddd).", "Magnetism: no moments.", "r²SCAN had relaxed the crystal to 23.09 Å³ per atom.", "Band gap (HSEsol): 2.54 eV, indirect, from M to Γ. The least direct gap is 3.01 eV, at X. On this structure r²SCAN's gap is 1.81 eV, and its least direct gap is 2.13 eV."]}, "run_times": {"this_calculation": ["r²SCAN single point, 4 runs (18 atoms): from 6 s (16 k-points) to 18 s (32 k-points, spin-polarised) on 4 vCPUs (AMD EPYC), summing to 52 s.", "r²SCAN relaxation (18 atoms, 32 k-points, 4 steps): 15 s on 4 vCPUs (AMD EPYC).", "HSEsol relaxation (18 atoms, 16 k-points, 4 steps): 1.9 min on 16 vCPUs (AMD EPYC).", "r²SCAN single point with band energies, 2 runs (18 atoms, 32 k-points): 8 s (bands at 6 k-points) and 15 s (bands at 25 k-points) on 4 vCPUs (AMD EPYC).", "HSEsol single point (18 atoms, 32 k-points): 45 s on 16 vCPUs (AMD EPYC).", "Together these used 48 vCPU-minutes."]}}